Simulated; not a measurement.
{"series": "Core levels after adsorption of NH3 on amorphous Al₂O₃", "what_changes": "how the surface is ended", "about": "These values are gathered from the members' own records, and the series may have further members that aren't given here. A pair of members is compared in the methods that have both. The methods disagree on it if two put it in opposite orders, each by more than any stated margin, and it's otherwise too close to tell if one is within that margin. Signs are counted likewise. A percentage is null where the mean size is within the margin. Agreement between methods doesn't show that they're right.", "quantities": [{"quantity": "N 1s binding energy from the clean face's vacuum level, in eV", "methods_and_checks": ["Plane-wave PAW DFT in VASP 6.6.1, as the difference of total energies with and without a core hole, corrected on a surface for the hole's periodic images. Each functional takes the same structure, which r²SCAN+rVV10 in our DFT code relaxed, mostly from a learned potential's proposal. Each element's binding energies are tied to one measured line, so the functionals' agreement on their size shows little, and it's their changes between members that test them. The runs have a frozen core, and on our test molecules r²SCAN's 2p shifts of Al, Si, P and S were on average 6 to 7% larger than all-electron PySCF's, by up to 0.6 eV, and some metals' were off by as large a share or more. A small shift whose initial- and final-state parts nearly cancel can be off by a larger one. A member with unlike atoms of an element gives the sort that its note names. Unless the quantity names an element, that atom can be of another element from one member to the next, as the one that binds comes first. Outside metals each face has its own zero, its vacuum level, so a change of binding energy between faces includes that of their potentials, and spectra wouldn't show it as it stands. Members can differ in their site and coverage, and their own records have the known errors."], "members": [{"member": "bare amorphous Al₂O₃", "note": "1s of N in NH3, bonded to 3 H, and to Al of the surface", "r²SCAN": 407.71, "HSE06": 407.77, "PBEsol": 407.59}, {"member": "amorphous Al₂O₃ with 7.2 F per nm²", "note": "1s of N in NH3, bonded to 3 H, and to Al of the surface; its sort is unchecked against measurements", "r²SCAN": 407.85, "HSE06": 407.93, "PBEsol": 407.75}, {"member": "amorphous Al₂O₃ with 7.2 OH per nm²", "note": "1s of N in NH3, bonded to 3 H, and to Al of the surface", "r²SCAN": 406.72, "HSE06": 406.78, "PBEsol": 406.61}], "agreement": {"margin": 0.1, "all methods": {"on_each_member's_sign": {"agree": 3, "disagree": 0}, "on_each_pair's_order": {"agree": 3, "disagree": 0}}, "HSE06 against r²SCAN": {"on_each_member's_sign": {"agree": 3, "disagree": 0}, "on_each_pair's_order": {"agree": 3, "disagree": 0}, "mean_difference": 0.0667, "mean_absolute_difference_as_percent_of_the_mean_size": 0.0, "mean_absolute_difference_in_changes_between_members_as_percent_of_their_mean_size": 1.8}, "PBEsol against r²SCAN": {"on_each_member's_sign": {"agree": 3, "disagree": 0}, "on_each_pair's_order": {"agree": 3, "disagree": 0}, "mean_difference": -0.11, "mean_absolute_difference_as_percent_of_the_mean_size": 0.0, "mean_absolute_difference_in_changes_between_members_as_percent_of_their_mean_size": 1.8}}}, {"quantity": "shift from free NH3's N bonded to 3 H, in eV", "methods_and_checks": ["Plane-wave PAW DFT in VASP 6.6.1, as the difference of total energies with and without a core hole, corrected on a surface for the hole's periodic images. Each functional takes the same structure, which r²SCAN+rVV10 in our DFT code relaxed, mostly from a learned potential's proposal. Each element's binding energies are tied to one measured line, so the functionals' agreement on their size shows little, and it's their changes between members that test them. The runs have a frozen core, and on our test molecules r²SCAN's 2p shifts of Al, Si, P and S were on average 6 to 7% larger than all-electron PySCF's, by up to 0.6 eV, and some metals' were off by as large a share or more. A small shift whose initial- and final-state parts nearly cancel can be off by a larger one. A member with unlike atoms of an element gives the sort that its note names. Unless the quantity names an element, that atom can be of another element from one member to the next, as the one that binds comes first. Outside metals each face has its own zero, its vacuum level, so a change of binding energy between faces includes that of their potentials, and spectra wouldn't show it as it stands. Members can differ in their site and coverage, and their own records have the known errors."], "members": [{"member": "bare amorphous Al₂O₃", "note": "1s of N in NH3, bonded to 3 H, and to Al of the surface; counted from free NH3's N bonded to 3 H", "r²SCAN": 2.19, "HSE06": 2.25, "PBEsol": 2.07}, {"member": "amorphous Al₂O₃ with 7.2 F per nm²", "note": "1s of N in NH3, bonded to 3 H, and to Al of the surface; counted from free NH3's N bonded to 3 H; its sort is unchecked against measurements", "r²SCAN": 2.33, "HSE06": 2.41, "PBEsol": 2.23}, {"member": "amorphous Al₂O₃ with 7.2 OH per nm²", "note": "1s of N in NH3, bonded to 3 H, and to Al of the surface; counted from free NH3's N bonded to 3 H", "r²SCAN": 1.2, "HSE06": 1.26, "PBEsol": 1.09}], "agreement": {"margin": 0.1, "all methods": {"on_each_member's_sign": {"agree": 3, "disagree": 0}, "on_each_pair's_order": {"agree": 3, "disagree": 0}}, "HSE06 against r²SCAN": {"on_each_member's_sign": {"agree": 3, "disagree": 0}, "on_each_pair's_order": {"agree": 3, "disagree": 0}, "mean_difference": 0.0667, "mean_absolute_difference_as_percent_of_the_mean_size": 3.5, "mean_absolute_difference_in_changes_between_members_as_percent_of_their_mean_size": 1.8}, "PBEsol against r²SCAN": {"on_each_member's_sign": {"agree": 3, "disagree": 0}, "on_each_pair's_order": {"agree": 3, "disagree": 0}, "mean_difference": -0.11, "mean_absolute_difference_as_percent_of_the_mean_size": 5.8, "mean_absolute_difference_in_changes_between_members_as_percent_of_their_mean_size": 1.8}}}, {"quantity": "shift from the substrate's own line, of a surface atom that the species has changed, in eV", "methods_and_checks": ["Plane-wave PAW DFT in VASP 6.6.1, as the difference of total energies with and without a core hole, corrected on a surface for the hole's periodic images. Each functional takes the same structure, which r²SCAN+rVV10 in our DFT code relaxed, mostly from a learned potential's proposal. Each element's binding energies are tied to one measured line, so the functionals' agreement on their size shows little, and it's their changes between members that test them. The runs have a frozen core, and on our test molecules r²SCAN's 2p shifts of Al, Si, P and S were on average 6 to 7% larger than all-electron PySCF's, by up to 0.6 eV, and some metals' were off by as large a share or more. A small shift whose initial- and final-state parts nearly cancel can be off by a larger one. A member with unlike atoms of an element gives the sort that its note names. Unless the quantity names an element, that atom can be of another element from one member to the next, as the one that binds comes first. Outside metals each face has its own zero, its vacuum level, so a change of binding energy between faces includes that of their potentials, and spectra wouldn't show it as it stands. Members can differ in their site and coverage, and their own records have the known errors."], "members": [{"member": "bare amorphous Al₂O₃", "note": "2p3/2 of surface Al bonded to 3 O, and to N of the species", "r²SCAN": -0.63, "HSE06": -0.62, "PBEsol": -0.54}, {"member": "amorphous Al₂O₃ with 7.2 F per nm²", "note": "2p3/2 of surface Al bonded to F and 4 O, and to N of the species; its sort is unchecked against measurements", "r²SCAN": 0.55, "HSE06": 0.52, "PBEsol": 0.49}, {"member": "amorphous Al₂O₃ with 7.2 OH per nm²", "note": "2p3/2 of surface Al bonded to 5 O, and to N of the species", "r²SCAN": 0.65, "HSE06": 0.65, "PBEsol": 0.62}], "agreement": {"margin": 0.1, "all methods": {"on_each_member's_sign": {"agree": 3, "disagree": 0}, "on_each_pair's_order": {"agree": 2, "disagree": 0, "too_close_to_tell": 1}}, "HSE06 against r²SCAN": {"on_each_member's_sign": {"agree": 3, "disagree": 0}, "on_each_pair's_order": {"agree": 2, "disagree": 0, "too_close_to_tell": 1}, "mean_difference": -0.00667, "mean_absolute_difference_as_percent_of_the_mean_size": 2.2, "mean_absolute_difference_in_changes_between_members_as_percent_of_their_mean_size": 3.1}, "PBEsol against r²SCAN": {"on_each_member's_sign": {"agree": 3, "disagree": 0}, "on_each_pair's_order": {"agree": 2, "disagree": 0, "too_close_to_tell": 1}, "mean_difference": 0.0, "mean_absolute_difference_as_percent_of_the_mean_size": 9.8, "mean_absolute_difference_in_changes_between_members_as_percent_of_their_mean_size": 11.7}}}]}